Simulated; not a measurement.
{"title": "Electromigration barriers: the Si adatom on PdSi(011)", "crystal": {"formula": "PdSi", "structure": "MnP type", "space group": "Pnma (62)", "r²SCAN conventional cell's edges in Å, and its angles": [5.583, 3.45, 6.13, 90.0, 90.0, 90.0]}, "face": "An ideal cut, bare and relaxed, with no search for a reconstruction or segregation. It has Si outermost. Of this plane's 4 ideal cuts it's the lowest in r²SCAN, at the exact composition. Of the 5 densest lattice planes that were compared, this has the lowest r²SCAN surface energy, as the mean of a cut's two sides. Those cuts are all between whole layers. A face with only part of its top layer wasn't among them, and can be lower.", "method": "Plane-wave PAW DFT, in a periodic slab of 104 atoms, 8.8 Å thick, with its lowest layers held, about 15 Å of vacuum and a dipole correction, at the perfect crystal's lattice at 0 K, with no spin–orbit coupling or zero-point energy. The learned potential PET-MAD proposed the starting structures, and gives none of the values. Structures and vibrations are r²SCAN's, without spin, with 0.25 eV of Gaussian smearing and k-points about 0.24 Å⁻¹ apart. Energies are single points on an interpolated mesh that is twice as fine, extrapolated from 0.15 eV of smearing to none, each with a search for lower electronic and magnetic states at 0.24 Å⁻¹. PBEsol and RPBE take those structures, scaled to their own volumes of the crystal. The smooth cutoff's middle is 390 eV in r²SCAN and 360 eV in the others. The vibrations of form 2 and the saddle of hop 1 were run separately, in 18 minutes on an H100, and aren't among its listed runs.", "lab_check": "This method missed its lab check. The main method differed from 11 measured barriers of a metal's own adatom, on faces of Al, Cu, Ir, Rh and W, by 22% on average (9 too high), and gave no value for 1 more. Our limit for passing is 20%. Vacancies, formation energies and compounds' faces are unchecked.", "our_tests": "In r²SCAN, on pure metals, larger slabs moved 47 defects' easiest barriers on average by 5% of their mean size (0.29 eV at most, and 8 by over 10%), their formation energies by 10% (0.22 eV, and 22), and 39 activation energies by 4% (0.28 eV, and 7). Denser k-points moved barriers and activation energies by under 1% on average, and δD's prefactor by up to twofold. Compounds' faces weren't tested so. A search can miss a lower form or route. ", "about": "As this defect travels it carries 1 Si atom with it. A migration barrier is the highest saddle of the lowest route found on which the defect advances without end, over the lowest form that has the same atoms, which needn't lie on that route. How much it carries depends on its number too, so the activation energy adds its formation energy, with atoms taken from or given to the bulk. That is an effective energy at 300 °C, with the chemical potentials that the bulk's single defects set at the exact composition. δD is its number per area in equilibrium, with its vibrations' entropy, times its diffusion coefficient and an atom's volume, on a terrace with no steps or thermal expansion. Neither δD nor the activation energy is given where it forms for under 0.15 eV in this slab, since a face with so cheap a defect wouldn't stay as it was cut. Rates are from classical harmonic transition-state theory, with the forms in equilibrium with each other, and are poor for barriers under about 0.15 eV. All methods use r²SCAN's vibrations of all the free atoms, in which any mode under 0.5 THz counts as that, but for a saddle's unstable one. Diffusion is that of a walk on the listed hops. A hop with no prefactor of its own takes that of r²SCAN's limiting one, and a form with no vibrations of its own takes the entropy of r²SCAN's lowest. The walk's count of parallel paths can be threefold off. The temperatures stand for a working chip, an accelerated test and the hottest step in making its wiring, at zero pressure. The current's force isn't calculated here. Lengths are in Å, volumes in Å³, charges in e and moments in μB. Bader charges are rough, and are left out where the program found their basins unstable.", "search": {"about": "The potential tried the extra atom's hops, alone and in exchange with a neighbour. The defect could have at most two further misplaced atoms or empty sites, within about 5 Å, and no deeper than 1.6 Å. It sought no saddle over 7 eV. r²SCAN screened the likely hops by single points, and refined the lowest routes by climbing-image elastic bands.", "on the potential": {"forms": 10, "elastic bands": 41}, "in r²SCAN": {"single points": 12, "relaxations": 3, "elastic bands": 4}}, "effective formation energy of its lowest form, eV": {"r²SCAN": -0.02, "RPBE": 0.01}, "supercell": [[11.1664, -7.0347, 0.0], [11.1664, 7.0347, 0.0], [0.0, 0.0, 24.0]], "top layers of the clean face, in r²SCAN": {"Si": {"mean Bader charge": 0.48}, "Pd": {"mean Bader charge": -0.61}}, "forms, with energies over each method's lowest": [{"form": 1, "energy, eV": {"r²SCAN": 0.0, "PBEsol": 0.01, "RPBE": 0.0}, "in r²SCAN": {"parts": [{"part": "Si adatom", "height over the top": 1.43, "straight beneath": "no atom", "neighbours": {"Si": "2 at 2.32", "Pd": "1 at 2.69, 1 at 2.82"}, "Bader charge": 0.23}], "structure": {"elements, in order": "Si24Pd16Si33Pd32", "positions": [[12.1487, -2.3678, 6.5], [12.9757, -5.8851, 6.5], [15.7673, -0.7496, 7.5688], [14.9403, -4.267, 7.5688], [12.1487, -0.6758, 9.5066], [12.9757, -4.1931, 9.5066], [17.7319, -2.3678, 6.5], [7.3925, 1.1495, 6.5], [10.1841, 6.285, 7.5688], [9.3571, 2.7677, 7.5688], [17.7319, -0.6758, 9.5066], [7.3925, 2.8415, 9.5066], [12.1487, 4.6669, 6.5], [12.9757, 1.1495, 6.5], [4.6009, -0.7496, 7.5688], [14.9403, 2.7677, 7.5688], [12.1487, 6.3589, 9.5066], [12.9757, 2.8415, 9.5066], [6.5655, -2.3678, 6.5], [18.5589, 1.1495, 6.5], [10.1841, -0.7496, 7.5688], [9.3571, -4.267, 7.5688], [6.5655, -0.6758, 9.5066], [7.3925, -4.1931, 9.5066], [13.9415, -2.1566, 8.3606], [11.1829, -5.6739, 8.3606], [11.1499, -2.7862, 8.7149], [2.8081, 0.7311, 8.7149], [8.3583, 4.8781, 8.3606], [5.5997, 1.3607, 8.3606], [16.7331, -2.7862, 8.7149], [8.3913, 0.7311, 8.7149], [13.9415, 4.8781, 8.3606], [11.1829, 1.3607, 8.3606], [11.1499, 4.2485, 8.7149], [13.9745, 0.7311, 8.7149], [8.3583, -2.1566, 8.3606], [16.7661, 1.3607, 8.3606], [5.5667, -2.7862, 8.7149], [19.5577, 0.7311, 8.7149], [4.5928, 0.8396, 10.5847], [14.9393, -2.6915, 10.5838], [12.1564, -6.138, 12.4704], [12.9574, -2.6194, 12.4912], [4.6094, 2.3425, 13.6544], [14.9407, -1.1644, 13.6663], [12.1179, -4.6806, 15.3394], [13.0196, -1.1693, 15.353], [10.1852, 0.8321, 10.5843], [9.3692, 4.3634, 10.5897], [6.5944, 0.9026, 12.4674], [7.3771, 4.42, 12.4746], [10.1873, 2.331, 13.6684], [9.3536, 5.8514, 13.6694], [6.5305, 2.3291, 15.3359], [18.5909, -1.1783, 15.3308], [15.7588, 0.8361, 10.5801], [14.9517, 4.362, 10.5782], [12.1685, 0.8955, 12.4871], [12.969, 4.3987, 12.4761], [15.7553, 2.3482, 13.6816], [3.7756, -1.1773, 13.6865], [12.1077, 2.342, 15.355], [12.9745, 5.8455, 15.3689], [10.1728, -6.195, 10.5781], [9.3695, -2.6759, 10.5831], [17.738, 0.9029, 12.4773], [7.3714, -2.6115, 12.4781], [10.1625, -4.6948, 13.6625], [9.3684, -1.1881, 13.6911], [17.6938, 2.3398, 15.3625], [7.429, -1.1919, 15.3562], [1.6443, 0.6592, 16.7605], [13.92, -0.5919, 11.3686], [11.1964, -4.1008, 11.3994], [11.1343, -1.2168, 11.7252], [13.9977, -4.7387, 11.7246], [2.7617, 0.9424, 14.3339], [11.2191, -2.6051, 14.3698], [11.1511, -6.8152, 14.5279], [13.974, -3.2781, 14.546], [19.505, -0.5797, 11.3781], [5.619, 2.936, 11.3703], [16.709, -1.2053, 11.6971], [8.418, 2.3133, 11.696], [8.3237, 0.918, 14.2873], [16.815, -2.5869, 14.2873], [5.6161, 0.2105, 14.5221], [8.3683, 3.726, 14.5329], [2.7656, -0.5871, 11.4047], [11.2019, 2.9296, 11.3712], [11.1352, 5.8247, 11.7081], [13.9923, 2.3036, 11.6931], [13.891, 0.9463, 14.3091], [11.2332, 4.4386, 14.3003], [11.1761, 0.2145, 14.5538], [13.9556, 3.7566, 14.5922], [8.355, -0.5855, 11.3814], [16.7748, 2.9323, 11.3828], [5.5552, -1.2053, 11.6904], [8.4004, -4.7189, 11.691], [19.4503, 0.9278, 14.2728], [5.6452, -2.5929, 14.2869], [16.74, 0.224, 14.5422], [8.3568, -3.3072, 14.5351]]}}}, {"form": 2, "energy, eV": {"r²SCAN": 0.13, "PBEsol": 0.0, "RPBE": 0.14}, "in r²SCAN": {"parts": [{"part": "Si adatom", "height over the top": 0.69, "straight beneath": "Si, 2.5 down", "neighbours": {"Si": "1 at 2.34, 1 at 2.53", "Pd": "1 at 2.47, 1 at 2.64, 1 at 2.88, 1 at 3.03"}}], "its vibrations' entropy over form 1's, in k": 2.3, "its share of these defects at 300 °C": 0.43}}], "hops, with energies likewise": [{"hop": 1, "from form": 2, "to form": 1, "moves": ["Si goes 3.14 Å"], "saddle, eV": {"r²SCAN": 0.52, "PBEsol": 0.41, "RPBE": 0.51}, "r²SCAN Vineyard prefactor from form 1, THz": 13.0}, {"hop": 2, "from form": 2, "to form": 1, "moves": ["Si goes 2.33 Å, from off the sites to Si's site", "Si goes 2.25 Å, from Si's site to off the sites"], "saddle, eV": {"r²SCAN": 0.68, "PBEsol": 0.59, "RPBE": 0.65}, "r²SCAN Vineyard prefactor from form 1, THz": 93.0}, {"hop": 3, "from form": 1, "to form": 2, "moves": ["Si goes 3.22 Å"], "saddle, eV": {"r²SCAN": 0.71, "PBEsol": 0.59, "RPBE": 0.67}, "r²SCAN Vineyard prefactor from form 1, THz": 18.0}], "directions": {"along [100]": {"the hops in one period of r²SCAN's route, each in some orientation and sense": [3, 2], "limiting hop": {"r²SCAN": 3, "PBEsol": 3, "RPBE": 3}, "migration barrier, eV": {"r²SCAN": 0.71, "PBEsol": 0.59, "RPBE": 0.67, "spread": "0.12 eV, or 18% of their mean size"}, "activation energy, with its formation, eV": {"PBEsol": 0.8}, "rates": {"r²SCAN unstable mode, i THz": 2.2, "r²SCAN Vineyard prefactor from form 1, in the fixed cell, THz": 18.0, "prefactor in a method with another limiting hop or lowest form, from r²SCAN's vibrations of those, as used, THz": {"PBEsol": 1.7}, "log10 of the passages over one such saddle each way, per second, over the number of defects in the lowest form": {"100 °C": {"r²SCAN": 3.6, "PBEsol": 4.2, "RPBE": 4.2, "spread": 0.6}, "300 °C": {"r²SCAN": 7.0, "PBEsol": 7.0, "RPBE": 7.4, "spread": 0.4}, "400 °C": {"r²SCAN": 7.9, "PBEsol": 7.8, "RPBE": 8.3, "spread": 0.5}}}, "log10 of the defect's own diffusion coefficient at 300 °C, in cm²/s": {"r²SCAN": -7.8, "PBEsol": -7.6, "RPBE": -7.4}, "log10 of δD, in cm³/s": {"100 °C": {"PBEsol": -20.6, "spread": 0.0}, "300 °C": {"PBEsol": -16.8, "spread": 0.0}, "400 °C": {"PBEsol": -15.8, "spread": 0.0}}, "limiting saddle, in r²SCAN": {"moving atoms": [{"element": "Si", "off the straight line": 0.3, "neighbours": {"Si": "1 at 2.34", "Pd": "1 at 2.47, 1 at 2.64"}, "Bader charge": 0.38}], "structure": {"elements, in order": "Si24Pd16Si33Pd32", "positions": [[12.1487, -2.3678, 6.5], [12.9757, -5.8851, 6.5], [15.7673, -0.7496, 7.5688], [14.9403, -4.267, 7.5688], [12.1487, -0.6758, 9.5066], [12.9757, -4.1931, 9.5066], [17.7319, -2.3678, 6.5], [7.3925, 1.1495, 6.5], [10.1841, 6.285, 7.5688], [9.3571, 2.7677, 7.5688], [17.7319, -0.6758, 9.5066], [7.3925, 2.8415, 9.5066], [12.1487, 4.6669, 6.5], [12.9757, 1.1495, 6.5], [4.6009, -0.7496, 7.5688], [14.9403, 2.7677, 7.5688], [12.1487, 6.3589, 9.5066], [12.9757, 2.8415, 9.5066], [6.5655, -2.3678, 6.5], [18.5589, 1.1495, 6.5], [10.1841, -0.7496, 7.5688], [9.3571, -4.267, 7.5688], [6.5655, -0.6758, 9.5066], [7.3925, -4.1931, 9.5066], [13.9415, -2.1566, 8.3606], [11.1829, -5.6739, 8.3606], [11.1499, -2.7862, 8.7149], [2.8081, 0.7311, 8.7149], [8.3583, 4.8781, 8.3606], [5.5997, 1.3607, 8.3606], [16.7331, -2.7862, 8.7149], [8.3913, 0.7311, 8.7149], [13.9415, 4.8781, 8.3606], [11.1829, 1.3607, 8.3606], [11.1499, 4.2485, 8.7149], [13.9745, 0.7311, 8.7149], [8.3583, -2.1566, 8.3606], [16.7661, 1.3607, 8.3606], [5.5667, -2.7862, 8.7149], [19.5577, 0.7311, 8.7149], [4.5947, 0.8291, 10.579], [14.9459, -2.6853, 10.5753], [12.1174, -6.1409, 12.4385], [12.9727, -2.6217, 12.5323], [4.6165, 2.3478, 13.5986], [14.9327, -1.213, 13.6792], [11.9863, -4.6717, 15.508], [12.9979, -1.2387, 15.318], [10.1865, 0.8271, 10.5858], [9.3518, 4.3482, 10.5866], [6.6005, 0.8924, 12.474], [7.37, 4.4088, 12.4961], [10.1764, 2.3417, 13.6845], [9.3616, 5.8354, 13.6827], [6.4902, 2.3208, 15.3557], [18.5884, -1.1812, 15.3383], [15.7568, 0.8343, 10.5856], [14.9348, 4.3682, 10.5946], [12.1713, 0.8905, 12.4952], [12.9433, 4.3938, 12.5009], [15.7469, 2.3246, 13.6818], [3.7851, -1.2294, 13.6829], [12.1189, 2.3449, 15.3514], [13.029, 5.9083, 15.4083], [10.1707, -6.1976, 10.5841], [9.3731, -2.6798, 10.584], [17.7347, 0.8984, 12.4726], [7.3758, -2.6165, 12.4739], [10.1784, -4.7061, 13.6833], [9.363, -1.1814, 13.6799], [17.6954, 2.3158, 15.3487], [7.4242, -1.1971, 15.348], [2.872, 1.7644, 16.452], [13.9239, -0.5984, 11.3662], [11.1984, -4.0993, 11.4127], [11.1395, -1.2155, 11.725], [14.0, -4.7191, 11.6685], [2.7635, 0.888, 14.1453], [11.2124, -2.6111, 14.3403], [11.1771, -6.8077, 14.5269], [13.9885, -3.3517, 14.6419], [19.5006, -0.5878, 11.3907], [5.6299, 2.9262, 11.3394], [16.71, -1.2179, 11.7069], [8.4193, 2.3051, 11.7082], [8.3134, 0.9165, 14.3103], [16.8078, -2.6031, 14.3281], [5.5978, 0.2019, 14.5223], [8.3557, 3.7189, 14.5623], [2.7618, -0.5718, 11.4447], [11.1949, 2.9186, 11.3799], [11.1248, 5.8045, 11.6745], [13.9849, 2.2989, 11.7022], [13.8922, 0.9092, 14.3271], [11.2357, 4.45, 14.3116], [11.1722, 0.2192, 14.5642], [13.956, 3.7395, 14.5808], [8.3551, -0.5892, 11.3754], [16.769, 2.9319, 11.3845], [5.553, -1.2107, 11.6915], [8.396, -4.7237, 11.6895], [19.4648, 0.9109, 14.2679], [5.6515, -2.6126, 14.2806], [16.7423, 0.2035, 14.5314], [8.3572, -3.3156, 14.5316]]}}}, "across [100]": {"the hops in one period of r²SCAN's route, each in some orientation and sense": [2, 1, 2, 1], "limiting hop": {"r²SCAN": 2, "PBEsol": 2, "RPBE": 2}, "migration barrier, eV": {"r²SCAN": 0.68, "PBEsol": 0.59, "RPBE": 0.65, "spread": "0.09 eV, or 14% of their mean size"}, "activation energy, with its formation, eV": {"PBEsol": 0.79}, "rates": {"r²SCAN unstable mode, i THz": 2.2, "r²SCAN Vineyard prefactor from form 1, in the fixed cell, THz": 93.0, "prefactor in a method with another limiting hop or lowest form, from r²SCAN's vibrations of those, as used, THz": {"PBEsol": 8.9}, "log10 of the passages over one such saddle each way, per second, over the number of defects in the lowest form": {"100 °C": {"r²SCAN": 4.8, "PBEsol": 5.0, "RPBE": 5.2, "spread": 0.4}, "300 °C": {"r²SCAN": 8.0, "PBEsol": 7.8, "RPBE": 8.3, "spread": 0.5}, "400 °C": {"r²SCAN": 8.9, "PBEsol": 8.6, "RPBE": 9.1, "spread": 0.5}}}, "log10 of the defect's own diffusion coefficient at 300 °C, in cm²/s": {"r²SCAN": -7.2, "PBEsol": -7.2, "RPBE": -7.0}, "log10 of δD, in cm³/s": {"100 °C": {"PBEsol": -20.1, "spread": 0.0}, "300 °C": {"PBEsol": -16.4, "spread": 0.0}, "400 °C": {"PBEsol": -15.4, "spread": 0.0}}, "limiting saddle, in r²SCAN": {"moving atoms": [{"element": "Si", "off the straight line": 0.16, "neighbours": {"Si": "1 at 2.40, 1 at 2.46", "Pd": "1 at 2.53, 1 at 2.58, 1 at 2.64, 1 at 3.00"}, "Bader charge": 0.23}, {"element": "Si", "off the straight line": 0.28, "neighbours": {"Pd": "1 at 2.42, 1 at 2.63, 1 at 2.68", "Si": "1 at 2.46, 1 at 2.66"}, "Bader charge": 0.33}], "structure": {"elements, in order": "Si24Pd16Si33Pd32", "positions": [[12.1487, -2.3678, 6.5], [12.9757, -5.8851, 6.5], [15.7673, -0.7496, 7.5688], [14.9403, -4.267, 7.5688], [12.1487, -0.6758, 9.5066], [12.9757, -4.1931, 9.5066], [17.7319, -2.3678, 6.5], [7.3925, 1.1495, 6.5], [10.1841, 6.285, 7.5688], [9.3571, 2.7677, 7.5688], [17.7319, -0.6758, 9.5066], [7.3925, 2.8415, 9.5066], [12.1487, 4.6669, 6.5], [12.9757, 1.1495, 6.5], [4.6009, -0.7496, 7.5688], [14.9403, 2.7677, 7.5688], [12.1487, 6.3589, 9.5066], [12.9757, 2.8415, 9.5066], [6.5655, -2.3678, 6.5], [18.5589, 1.1495, 6.5], [10.1841, -0.7496, 7.5688], [9.3571, -4.267, 7.5688], [6.5655, -0.6758, 9.5066], [7.3925, -4.1931, 9.5066], [13.9415, -2.1566, 8.3606], [11.1829, -5.6739, 8.3606], [11.1499, -2.7862, 8.7149], [2.8081, 0.7311, 8.7149], [8.3583, 4.8781, 8.3606], [5.5997, 1.3607, 8.3606], [16.7331, -2.7862, 8.7149], [8.3913, 0.7311, 8.7149], [13.9415, 4.8781, 8.3606], [11.1829, 1.3607, 8.3606], [11.1499, 4.2485, 8.7149], [13.9745, 0.7311, 8.7149], [8.3583, -2.1566, 8.3606], [16.7661, 1.3607, 8.3606], [5.5667, -2.7862, 8.7149], [19.5577, 0.7311, 8.7149], [4.5908, 0.8308, 10.5899], [14.9644, -2.7158, 10.5479], [12.1515, -6.1398, 12.5372], [12.9651, -2.6176, 12.4159], [4.612, 2.3204, 13.6721], [14.9686, -1.1883, 13.398], [12.1968, -4.4622, 15.5178], [12.4063, -1.8564, 16.0205], [10.1841, 0.8508, 10.5863], [9.3717, 4.352, 10.6024], [6.5953, 0.8986, 12.4931], [7.3982, 4.42, 12.5071], [10.2166, 2.2969, 13.7464], [9.4085, 5.8691, 13.6945], [6.547, 2.3543, 15.3402], [18.659, -1.1965, 15.4206], [15.7691, 0.844, 10.5747], [14.9377, 4.3525, 10.5974], [12.1882, 0.8698, 12.5756], [12.9611, 4.4144, 12.4904], [15.7732, 2.3378, 13.6785], [3.7814, -1.1485, 13.6891], [12.1864, 2.2604, 15.32], [13.018, 5.8819, 15.3299], [10.1739, -6.1934, 10.5974], [9.3554, -2.6884, 10.591], [17.7339, 0.879, 12.5578], [7.3687, -2.6144, 12.4675], [10.1888, -4.7405, 13.7346], [9.3621, -1.1531, 13.625], [17.7019, 2.3436, 15.3653], [7.4543, -1.1905, 15.3335], [3.5517, 5.978, 15.7827], [13.9205, -0.5842, 11.2824], [11.1825, -4.1061, 11.4073], [11.1276, -1.1772, 11.6699], [13.991, -4.7339, 11.702], [2.712, 0.9593, 14.3451], [11.1962, -2.6185, 14.0742], [11.1727, -6.763, 14.6499], [14.0233, -3.2346, 14.4682], [19.5262, -0.5882, 11.4068], [5.6349, 2.9167, 11.3654], [16.7406, -1.2178, 11.6835], [8.4188, 2.3139, 11.7131], [8.322, 0.9265, 14.3153], [16.819, -2.5778, 14.2813], [5.603, 0.2182, 14.5626], [8.3967, 3.7332, 14.5594], [2.751, -0.5831, 11.3931], [11.204, 2.9135, 11.4149], [11.1384, 5.8201, 11.7054], [13.983, 2.295, 11.727], [13.9856, 0.8955, 14.351], [11.2561, 4.4434, 14.3257], [11.2416, 0.1307, 14.6576], [13.969, 3.7491, 14.5554], [8.3379, -0.5771, 11.358], [16.7669, 2.9193, 11.392], [5.5392, -1.2058, 11.7111], [8.3859, -4.7343, 11.7075], [19.4507, 0.9082, 14.3306], [5.641, -2.5922, 14.3028], [16.7183, 0.1949, 14.7391], [8.357, -3.3132, 14.5132]]}}}}, "for reference, copper's adatom on (111), calculated alike": {"migration barrier, eV": {"r²SCAN": 0.05, "PBEsol": 0.05, "RPBE": 0.05}, "activation energy, with its formation, eV": {"r²SCAN": 0.94, "PBEsol": 0.99, "RPBE": 0.75}}, "doubts": ["Some of these results are doubtful; see the notes after them."], "notes_on_the_results": {"doubts": ["In r²SCAN the Si adatom on (011) forms for under 0.15 eV, so in equilibrium this face wouldn't stay as it was cut."]}, "run_times": ["r²SCAN relaxation of the crystal, and its stresses in each functional, in the DFT code (8 atoms): 150 s on 16 vCPUs (AMD EPYC).", "r²SCAN relaxation of the clean face in the DFT code (26 atoms): 40 s on 16 vCPUs (AMD EPYC).", "r²SCAN relaxation, 4 runs (104 to 105 atoms): 9 to 13 s each on one H100.", "r²SCAN single point, with a search for lower electronic states, in the DFT code, 6 runs (104 to 105 atoms): 25 to 36 s each on one H100.", "PBEsol single point, with a search for lower electronic states, in the DFT code (104 atoms): 277 s on 16 vCPUs (Intel Xeon 6975P-C).", "RPBE single point, with a search for lower electronic states, in the DFT code (104 atoms): 451 s on 16 vCPUs (AMD EPYC 9755).", "r²SCAN vibrations in the DFT code (104 atoms): 1,915 s on 16 vCPUs (AMD EPYC).", "search for forms and paths on a learned potential (105 atoms): 776 s on 16 vCPUs (AMD EPYC).", "r²SCAN single points on proposed structures in the DFT code, 2 runs (105 atoms): 14 to 15 s each on one H100.", "r²SCAN climbing-image elastic band in the DFT code, 4 runs (105 atoms): 28 to 43 s each on one H100.", "PBEsol single point, with a search for lower electronic states, in the DFT code, 5 runs (105 atoms): 17 to 29 s each on one H100.", "RPBE single point, with a search for lower electronic states, in the DFT code, 5 runs (105 atoms): 16 to 26 s each on one H100.", "r²SCAN vibrations, for some of the atoms, in the DFT code, 15 runs (105 atoms): 96 to 116 s each on one H100."]}